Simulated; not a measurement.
{"formula": "Rb3KBr4", "space_group": "Cmmm", "property": "Bader charges", "method": {"name": "r²SCAN+rVV10, with Bader's analysis of the density", "program": "our DFT code", "known_error": "In our tests on over 100 crystals, our DFT code's and VASP's mean charges of an element differed by 0.01 e in the median, and by about 0.3 e at most, in perchlorates, where our DFT code's match a calculation with all the electrons."}, "notes": ["A Bader charge is not an oxidation state: in a salt it's usually smaller, and in an alloy it also counts how the atoms share the space.", "Our own script averages the atoms' charges, and gives any maximum of the density on a bond between two like atoms of a non-metal or metalloid to those atoms.", "The remaining notes are on the crystal's structure and ground state.", "The gap of a halide in r²SCAN+rVV10 is typically 25 to 35% too narrow, by our tests."], "structure": {"cell": {"a": 9.585, "b": 13.547, "c": 4.787}, "sites": [["Rb", "2a", 0, 0, 0], ["Rb", "4f", 0.25, 0.25, 0.5], ["K", "2b", 0.5, 0, 0], ["Br", "4h", 0.2584, 0, 0.5], ["Br", "4i", 0, 0.2544, 0]], "relaxed_in": "r²SCAN+rVV10", "starting_structure": "a calculated one from the Alexandria database"}, "values": {"mean_charges_e": {"Rb": 0.83, "K": 0.85, "Br": -0.84}, "mean_basin_volumes_Å3": {"Rb": 29.4, "K": 22.9, "Br": 48.9}}, "ground_state": {"method": "r²SCAN+rVV10", "program": "our DFT code", "energy_above_hull_meV_per_atom": 6, "magnetic_order": "none"}, "run_times": {"this_property": ["Our DFT code, r²SCAN+rVV10 single point with Bader charges (8 atoms, 120 k-points): 20 s on 4 vCPUs (Intel Xeon)."]}}